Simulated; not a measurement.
{"formula": "SnW2O8", "space_group": "P2/c", "property": "infrared spectrum", "method": {"name": "r²SCAN, from the harmonic vibrations at Γ and the Born charges", "program": "dft", "known_error": "In our tests of r²SCAN on 200 measured infrared and Raman lines of 41 crystals, half of the frequencies were within 1.6% and nine in ten within 7%, soft ones worst, but no intensity was compared with a measurement."}, "notes": ["By symmetry, the optical modes are 16Ag + 17Bg, seen in Raman spectra alone; and 15Au + 15Bu, seen in infrared spectra alone.", "Only a few kinds of bond are examined in naming a mode's motion, so it may also stretch others.", "The lines are at their harmonic, transverse frequencies. Stability away from Γ wasn't calculated. Intensities are areas, averaged over directions and for a mole of the formula as it's written. A relative one has the largest as 100, and is null where symmetry forbids the line. Brackets give the direction of the field that is absorbed. Only the main shares of the kinetic energy are given.", "The values leave out spin–orbit coupling.", "The remaining notes are on the crystal's structure and ground state.", "In a wide-gap oxide of Ti, V, Nb, Ta, Mo or W, the gap in r²SCAN is typically 0 to 15% below the measured edge of absorption, by our tests."], "caution": "Some of these results are doubtful; see the notes after them.", "values": {"infrared_active_lines": 30, "strongest_line_cm-1": 770, "its_intensity_km_per_mol": 1511, "total_intensity_km_per_mol": 10735, "highest_polar_longitudinal_frequency_cm-1": 977, "lines": [{"frequency_cm-1": 80, "symmetry": "Au (∥ b)", "relative_intensity": 2, "raman_active": false, "kinetic_energy": "W 82%, O 16%", "motion": "shifts W₂O₈ groups"}, {"frequency_cm-1": 87, "symmetry": "Bu (⊥ b)", "relative_intensity": 1, "raman_active": false, "kinetic_energy": "W 68%, O 30%", "motion": "shifts W₂O₈ groups"}, {"frequency_cm-1": 99, "symmetry": "Bg", "relative_intensity": null, "raman_active": true, "kinetic_energy": "W 62%, Sn 29%"}, {"frequency_cm-1": 105, "symmetry": "Ag", "relative_intensity": null, "raman_active": true, "kinetic_energy": "W 57%, Sn 36%"}, {"frequency_cm-1": 131, "symmetry": "Au (∥ b)", "relative_intensity": 0, "raman_active": false, "kinetic_energy": "W 75%, O 24%", "motion": "shifts W₂O₈ groups"}, {"frequency_cm-1": 133, "symmetry": "Ag", "relative_intensity": null, "raman_active": true, "kinetic_energy": "W 76%, O 16%", "motion": "turns W₂O₈ groups"}, {"frequency_cm-1": 138, "symmetry": "Bg", "relative_intensity": null, "raman_active": true, "kinetic_energy": "W 51%, O 29%, Sn 20%", "motion": "turns W₂O₈ groups"}, {"frequency_cm-1": 148, "symmetry": "Bg", "relative_intensity": null, "raman_active": true, "kinetic_energy": "W 56%, O 31%"}, {"frequency_cm-1": 160, "symmetry": "Bu (⊥ b)", "relative_intensity": 5, "raman_active": false, "kinetic_energy": "Sn 49%, O 34%, W 17%"}, {"frequency_cm-1": 166, "symmetry": "Ag", "relative_intensity": null, "raman_active": true, "kinetic_energy": "W 51%, O 25%, Sn 24%"}, {"frequency_cm-1": 177, "symmetry": "Bg", "relative_intensity": null, "raman_active": true, "kinetic_energy": "O 60%, W 21%, Sn 18%", "motion": "bends W₂O₈ groups"}, {"frequency_cm-1": 178, "symmetry": "Au (∥ b)", "relative_intensity": 10, "raman_active": false, "kinetic_energy": "Sn 59%, O 27%"}, {"frequency_cm-1": 184, "symmetry": "Bu (⊥ b)", "relative_intensity": 14, "raman_active": false, "kinetic_energy": "Sn 43%, O 36%, W 22%"}, {"frequency_cm-1": 193, "symmetry": "Ag", "relative_intensity": null, "raman_active": true, "kinetic_energy": "O 73%, W 26%", "motion": "bends W₂O₈ groups"}, {"frequency_cm-1": 214, "symmetry": "Bg", "relative_intensity": null, "raman_active": true, "kinetic_energy": "Sn 44%, W 37%, O 19%"}, {"frequency_cm-1": 232, "symmetry": "Bg", "relative_intensity": null, "raman_active": true, "kinetic_energy": "Sn 37%, W 37%, O 27%"}, {"frequency_cm-1": 233, "symmetry": "Bu (⊥ b)", "relative_intensity": 21, "raman_active": false, "kinetic_energy": "O 68%, Sn 27%", "motion": "bends W₂O₈ groups"}, {"frequency_cm-1": 238, "symmetry": "Ag", "relative_intensity": null, "raman_active": true, "kinetic_energy": "W 54%, O 28%, Sn 18%", "motion": "bends W₂O₈ groups"}, {"frequency_cm-1": 239, "symmetry": "Au (∥ b)", "relative_intensity": 17, "raman_active": false, "kinetic_energy": "O 91%", "motion": "bends W₂O₈ groups"}, {"frequency_cm-1": 279, "symmetry": "Bg", "relative_intensity": null, "raman_active": true, "kinetic_energy": "O 88%"}, {"frequency_cm-1": 280, "symmetry": "Bu (⊥ b)", "relative_intensity": 9, "raman_active": false, "kinetic_energy": "O 83%", "motion": "bends W₂O₈ groups"}, {"frequency_cm-1": 285, "symmetry": "Ag", "relative_intensity": null, "raman_active": true, "kinetic_energy": "O 98%", "motion": "bends W₂O₈ groups"}, {"frequency_cm-1": 292, "symmetry": "Bu (⊥ b)", "relative_intensity": 16, "raman_active": false, "kinetic_energy": "O 92%", "motion": "bends W₂O₈ groups"}, {"frequency_cm-1": 301, "symmetry": "Au (∥ b)", "relative_intensity": 8, "raman_active": false, "kinetic_energy": "O 91%", "motion": "bends W₂O₈ groups"}, {"frequency_cm-1": 311, "symmetry": "Ag", "relative_intensity": null, "raman_active": true, "kinetic_energy": "O 89%", "motion": "turns W₂O₈ groups"}, {"frequency_cm-1": 314, "symmetry": "Bu (⊥ b)", "relative_intensity": 50, "raman_active": false, "kinetic_energy": "O 84%", "motion": "bends W₂O₈ groups"}, {"frequency_cm-1": 317, "symmetry": "Bg", "relative_intensity": null, "raman_active": true, "kinetic_energy": "O 98%", "motion": "bends W₂O₈ groups"}, {"frequency_cm-1": 320, "symmetry": "Au (∥ b)", "relative_intensity": 10, "raman_active": false, "kinetic_energy": "O 89%", "motion": "bends W₂O₈ groups"}, {"frequency_cm-1": 344, "symmetry": "Au (∥ b)", "relative_intensity": 0, "raman_active": false, "kinetic_energy": "O 83%", "motion": "bends W₂O₈ groups"}, {"frequency_cm-1": 355, "symmetry": "Au (∥ b)", "relative_intensity": 19, "raman_active": false, "kinetic_energy": "O 93%", "motion": "bends W₂O₈ groups"}, {"frequency_cm-1": 363, "symmetry": "Bg", "relative_intensity": null, "raman_active": true, "kinetic_energy": "O 89%", "motion": "bends W₂O₈ groups"}, {"frequency_cm-1": 372, "symmetry": "Bu (⊥ b)", "relative_intensity": 1, "raman_active": false, "kinetic_energy": "O 74%", "motion": "bends W₂O₈ groups"}, {"frequency_cm-1": 384, "symmetry": "Ag", "relative_intensity": null, "raman_active": true, "kinetic_energy": "O 92%", "motion": "bends W₂O₈ groups"}, {"frequency_cm-1": 391, "symmetry": "Bu (⊥ b)", "relative_intensity": 7, "raman_active": false, "kinetic_energy": "O 96%", "motion": "bends W₂O₈ groups"}, {"frequency_cm-1": 395, "symmetry": "Bg", "relative_intensity": null, "raman_active": true, "kinetic_energy": "O 95%", "motion": "bends W₂O₈ groups"}, {"frequency_cm-1": 410, "symmetry": "Ag", "relative_intensity": null, "raman_active": true, "kinetic_energy": "O 96%", "motion": "bends W₂O₈ groups"}, {"frequency_cm-1": 419, "symmetry": "Au (∥ b)", "relative_intensity": 1, "raman_active": false, "kinetic_energy": "O 96%", "motion": "bends W₂O₈ groups"}, {"frequency_cm-1": 440, "symmetry": "Ag", "relative_intensity": null, "raman_active": true, "kinetic_energy": "O 94%", "motion": "bends W₂O₈ groups"}, {"frequency_cm-1": 440, "symmetry": "Bg", "relative_intensity": null, "raman_active": true, "kinetic_energy": "O 80%", "motion": "bends W₂O₈ groups"}, {"frequency_cm-1": 456, "symmetry": "Au (∥ b)", "relative_intensity": 0, "raman_active": false, "kinetic_energy": "O 94%", "motion": "bends W₂O₈ groups"}, {"frequency_cm-1": 461, "symmetry": "Bu (⊥ b)", "relative_intensity": 38, "raman_active": false, "kinetic_energy": "O 88%", "motion": "bends W₂O₈ groups"}, {"frequency_cm-1": 480, "symmetry": "Bu (⊥ b)", "relative_intensity": 34, "raman_active": false, "kinetic_energy": "O 95%", "motion": "stretches W–O"}, {"frequency_cm-1": 486, "symmetry": "Bg", "relative_intensity": null, "raman_active": true, "kinetic_energy": "O 97%", "motion": "bends W₂O₈ groups"}, {"frequency_cm-1": 489, "symmetry": "Ag", "relative_intensity": null, "raman_active": true, "kinetic_energy": "O 100%", "motion": "bends W₂O₈ groups"}, {"frequency_cm-1": 530, "symmetry": "Au (∥ b)", "relative_intensity": 12, "raman_active": false, "kinetic_energy": "O 99%", "motion": "stretches W–O"}, {"frequency_cm-1": 539, "symmetry": "Bu (⊥ b)", "relative_intensity": 49, "raman_active": false, "kinetic_energy": "O 94%", "motion": "stretches W–O"}, {"frequency_cm-1": 543, "symmetry": "Ag", "relative_intensity": null, "raman_active": true, "kinetic_energy": "O 100%", "motion": "stretches W–O antisymmetrically"}, {"frequency_cm-1": 544, "symmetry": "Bg", "relative_intensity": null, "raman_active": true, "kinetic_energy": "O 100%", "motion": "stretches W–O antisymmetrically"}, {"frequency_cm-1": 560, "symmetry": "Au (∥ b)", "relative_intensity": 61, "raman_active": false, "kinetic_energy": "O 94%", "motion": "stretches W–O"}, {"frequency_cm-1": 639, "symmetry": "Ag", "relative_intensity": null, "raman_active": true, "kinetic_energy": "O 98%", "motion": "stretches W–O symmetrically"}, {"frequency_cm-1": 641, "symmetry": "Bg", "relative_intensity": null, "raman_active": true, "kinetic_energy": "O 97%", "motion": "stretches W–O symmetrically"}, {"frequency_cm-1": 758, "symmetry": "Ag", "relative_intensity": null, "raman_active": true, "kinetic_energy": "O 93%", "motion": "stretches W–O antisymmetrically"}, {"frequency_cm-1": 770, "symmetry": "Bu (⊥ b)", "relative_intensity": 100, "raman_active": false, "kinetic_energy": "O 93%", "motion": "stretches W–O antisymmetrically"}, {"frequency_cm-1": 781, "symmetry": "Bg", "relative_intensity": null, "raman_active": true, "kinetic_energy": "O 94%", "motion": "stretches W–O antisymmetrically"}, {"frequency_cm-1": 787, "symmetry": "Au (∥ b)", "relative_intensity": 98, "raman_active": false, "kinetic_energy": "O 93%", "motion": "stretches W–O antisymmetrically"}, {"frequency_cm-1": 801, "symmetry": "Bu (⊥ b)", "relative_intensity": 91, "raman_active": false, "kinetic_energy": "O 93%", "motion": "stretches W–O antisymmetrically"}, {"frequency_cm-1": 841, "symmetry": "Bg", "relative_intensity": null, "raman_active": true, "kinetic_energy": "O 91%", "motion": "stretches W–O antisymmetrically"}, {"frequency_cm-1": 851, "symmetry": "Ag", "relative_intensity": null, "raman_active": true, "kinetic_energy": "O 93%", "motion": "stretches W–O"}, {"frequency_cm-1": 900, "symmetry": "Au (∥ b)", "relative_intensity": 0, "raman_active": false, "kinetic_energy": "O 97%", "motion": "stretches W–O"}, {"frequency_cm-1": 916, "symmetry": "Bg", "relative_intensity": null, "raman_active": true, "kinetic_energy": "O 97%", "motion": "stretches W–O symmetrically"}, {"frequency_cm-1": 931, "symmetry": "Bu (⊥ b)", "relative_intensity": 19, "raman_active": false, "kinetic_energy": "O 98%", "motion": "stretches W–O symmetrically"}, {"frequency_cm-1": 941, "symmetry": "Ag", "relative_intensity": null, "raman_active": true, "kinetic_energy": "O 97%", "motion": "stretches W–O"}, {"frequency_cm-1": 951, "symmetry": "Au (∥ b)", "relative_intensity": 15, "raman_active": false, "kinetic_energy": "O 94%", "motion": "stretches W–O"}]}, "structure": {"cell": {"a": 4.945, "b": 5.819, "c": 10.592, "beta": 117.32}, "sites": [["Sn", "2e", 0, 0.1704, 0.25], ["W", "4g", 0.2228, 0.3216, 0.9844], ["O", "4g", 0.1675, 0.3926, 0.6118], ["O", "4g", 0.2199, 0.157, 0.129], ["O", "4g", 0.2574, 0.0999, 0.8769], ["O", "4g", 0.3194, 0.3963, 0.3948]], "relaxed_in": "r²SCAN", "starting_structure": "a calculated one from the Alexandria database"}, "ground_state": {"method": "r²SCAN", "program": "dft", "energy_above_hull_meV_per_atom": 67, "magnetic_order": "none"}, "notes_on_the_results": {"notes": ["The second strongest line, at 787 cm⁻¹, is 98% as strong as the strongest, so a small error could make them change places.", "The Born charges, as means over directions and each element's atoms, are 5.27 for Sn, 5.69 for W and −2.08 for O. A line's dipole needn't follow from the mean Born charges, since their principal values run from 3.89 to 6.38 for Sn, from 4.50 to 6.79 for W and from −4.51 to −0.80 for O."]}, "run_times": {"this_property": ["r²SCAN DFPT Γ-point phonons, permittivity and Born charges with their ground state (22 atoms, 36 k-points, further k-points of its own for the field's response): 74 s on 16 vCPUs (Intel Xeon)."]}}